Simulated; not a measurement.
{"formula": "NpRuSbH2", "space_group": "Cmcm", "property": "relaxed structure and formation energy", "method": {"name": "r²SCAN", "program": "dft", "known_error": "On compounds of Pa to Cm in our tests, with or without rVV10, it missed over 50 measured formation enthalpies by 0.07 to 0.08 eV per atom and 147 volumes by 2.2% on average."}, "notes": ["A learned potential took the relaxation's first steps, and DFT finished it. No distortion of lower symmetry was looked for, except any that an order of spins or orbitals brings, so the crystal may be unstable against one.", "The values with spin–orbit coupling rest on a further run, with no atom moved and the spins started along c. All the others leave it out. With Pa to Cm we haven't tested the coupling's effect on the formation energy against measurement, and it can differ much between functionals and between programs.", "The hull is built from a list of measured and predicted phases of these elements, in the same method. Most of those were relaxed by a learned potential and then loosely by DFT, which in a few left the potential's cell as it was.", "In our tests the cohesive energies of 22 transition metals missed by 0.4 eV per atom on average, and a compound carries its elements' errors in proportion.", "In our tests the cohesive energies of Th to Cm missed by up to 1 eV per atom.", "The states at the Fermi level are averaged over about 0.1 eV.", "The formation energy leaves out zero-point energy, which matters with so much hydrogen.", "Our list of phases has no other structure of this formula, so none was compared.", "A partly filled 5f shell has several states in r²SCAN, and a calculation can end in one that is up to 0.1 eV per atom above the lowest, with another gap and another ranking of the magnetic orders. In our tests, r²SCAN's volumes for metals with moments on uranium, plutonium or americium ran from 6% too small to 15% too large.", "The moments on neptunium are the spins alone, without the orbital moment, which opposes the spin and is usually as large or larger. The real moments on neptunium, and their order, may be quite different, and in many such metals they vanish.", "Neptunium has no stable isotope, so this crystal is radioactive.", "DFT can miss strong correlation in the 5f bands of neptunium, so the real states at the Fermi level may be quite different.", "r²SCAN can give a metal moments that are too large, or that the real one lacks, and can choose the wrong order."], "caution": "Some of these results are doubtful; see the notes after them.", "values": {"formation_energy_eV_per_atom": -0.517, "energy_above_hull_meV_per_atom": 12, "cohesive_energy_eV_per_atom": 4.09, "band_gap_eV": 0.0, "states_at_fermi_level_per_eV_per_atom": 0.37, "unenhanced_sommerfeld_coefficient_mJ_per_K2_per_mol_of_atoms": 0.87, "density_g_per_cm3": 10.96, "volume_Å3_per_atom": 14.0, "magnetic_order": "ferromagnetic", "kind_of_order_is_decided_in_this_method": false, "net_moment_μB_per_formula_unit": 4.23, "formation_energy_with_spin_orbit_eV_per_atom": -0.482, "band_gap_with_spin_orbit_eV": 0.0, "states_at_fermi_level_with_spin_orbit_per_eV_per_atom": 0.36, "dimensions_of_bonding": 3, "is_polar": false, "nearest_neighbours_Å": {"Ru–H": 1.74, "Np–H": 2.43, "Ru–Sb": 2.73}, "neighbours": {"Np": "6 H (2 at 2.43 and 4 at 2.45 Å), 5 Sb (1 at 3.12, 2 at 3.16 and 2 at 3.36 Å) and 4 Ru at 3.44 Å", "Ru": "2 H at 1.74 Å (180° apart), 4 Sb at 2.73 Å, 2 Ru at 3.05 Å and 4 Np at 3.44 Å", "Sb": "4 Ru at 2.73 Å and 5 Np (1 at 3.12, 2 at 3.16 and 2 at 3.36 Å)", "H": "1 Ru at 1.74 Å and 3 Np (1 at 2.43 and 2 at 2.45 Å)"}, "shortest_distances_of_other_pairs_Å": {"Sb–Sb": 3.49, "Np–Np": 3.82}, "lowest_mixture_of_other_formulas": [{"formula": "NpH3", "space_group": "Pm-3n", "share_of_atoms": 0.533, "formation_energy_eV_per_atom": -0.632, "structure_is_by_analogy": true}, {"formula": "Np4Ru7Sb6", "space_group": "Im-3m", "share_of_atoms": 0.283, "formation_energy_eV_per_atom": -0.526, "structure_is_from": "Alexandria"}, {"formula": "RuSb2", "space_group": "Pnnm", "share_of_atoms": 0.15, "formation_energy_eV_per_atom": -0.286, "structure_is_from": "the Materials Project"}, {"formula": "Ru", "share_of_atoms": 0.033}], "energy_above_that_mixture_meV_per_atom": 12}, "structure": {"cell": {"a": 4.195, "b": 10.949, "c": 6.095}, "sites": [["Np", "4c", 0, 0.2934, 0.25], ["Ru", "4a", 0, 0, 0], ["Sb", "4c", 0, 0.5781, 0.25], ["H", "8f", 0, 0.1555, 0.5626]], "relaxed_in": "r²SCAN", "before_relaxation": {"source": "a calculated one from the Alexandria database", "left_out_as_compressed": true, "compared_with": "the relaxed cell, which is over 3% larger"}}, "notes_on_the_results": {"notes": ["Through its 6 H, Np shares edges with 6 Np. That count leaves out Ru and Sb.", "The formation energy is relative to α-Np, hcp Ru, rhombohedral Sb and H₂ molecules.", "The magnetic order is undecided, since an order that lay near or below parallel spins in rougher runs has no final run on this structure.", "A distortion to a lower symmetry strains the crystal by up to 0.2%, which is averaged out in the structure that is given."]}, "run_times": {"relaxation_and_ground_state": ["The learned potential PET-OMat, first guess at the structure, which DFT may not use (10 atoms): 10 s on 4 vCPUs (AMD EPYC).", "r²SCAN single point, 3 runs (10 atoms, spin-polarised): from 34 s (80 k-points) to 2.1 min (320 k-points, light settings) on 4 vCPUs (Intel Xeon), summing to 4.2 min.", "r²SCAN single point, 14 runs (spin-polarised): from 29 s (10 atoms, 384 k-points, light settings) to 11 min (20 atoms, 192 k-points, light settings) on 16 vCPUs, summing to 34 min.", "r²SCAN single point (20 atoms, 360 k-points, spin-polarised): 4.0 min on 32 vCPUs (AMD EPYC).", "r²SCAN relaxation, 3 runs (spin-polarised): from 1.8 min (10 atoms, 300 k-points, 7 steps) to 39 min (20 atoms, 360 k-points, 6 steps) on 16 vCPUs (Intel Xeon), summing to 53 min.", "r²SCAN single point with band energies, 2 runs (10 atoms, 640 k-points, bands at 407 k-points, spin-polarised): 2.4 to 3.5 min each on 16 vCPUs (Intel Xeon).", "r²SCAN single point with density of states (10 atoms, 160 k-points, 1,280-point k-mesh for the density of states, spin-polarised): 1.8 min on 16 vCPUs (Intel Xeon).", "r²SCAN+SOC single point with density of states (10 atoms, 160 k-points, 1,280-point k-mesh for the density of states): 12 min on 16 vCPUs (Intel Xeon).", "Together these used 31 vCPU-hours."]}}